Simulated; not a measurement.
{"formula": "Sc3CoPt2", "space_group": "Cmmm", "property": "Bader charges", "method": {"name": "r²SCAN, with Bader's analysis of the density", "program": "our DFT code", "known_error": "In our tests on over 100 crystals, our DFT code's and VASP's mean charges of an element differed by 0.01 e in the median, and by about 0.3 e at most, in perchlorates, where our DFT code's match a calculation with all the electrons."}, "notes": ["Sites are numbered by element in the order of the structure's list, and are given only where an element's atoms differ by 0.05 e or more.", "A Bader charge is not an oxidation state: in a salt it's usually smaller, and in an alloy it also counts how the atoms share the space.", "Our own script averages the atoms' charges, and gives any maximum of the density on a bond between two like atoms of a non-metal or metalloid to those atoms.", "Electrons between the atoms, as in an electride, count as an atom's unless the density has a maximum there.", "The values leave out spin–orbit coupling.", "The remaining notes are on the crystal's structure and ground state.", "r²SCAN puts the magnetic metals Cr, Fe and Co too low in energy beside many of their compounds, so one that has been made can seem unstable, most of all where that element is among its competing phases.", "r²SCAN can give a metal moments that are too large, or that the real one lacks, and can choose the wrong order."], "structure": {"cell": {"a": 4.605, "b": 13.82, "c": 6.446}, "sites": [["Sc", "4k", 0, 0, 0.2474], ["Sc", "8n", 0, 0.3309, 0.2443], ["Co", "4i", 0, 0.1666, 0], ["Pt", "2b", 0.5, 0, 0], ["Pt", "2c", 0.5, 0, 0.5], ["Pt", "4j", 0, 0.1647, 0.5]], "relaxed_in": "r²SCAN", "starting_structure": "a calculated one from the Alexandria database"}, "values": {"mean_charges_e": {"Sc": 1.6, "Co": -1.13, "Pt": -1.84}, "charges_of_unlike_sites_e": {"Pt1": -2.12, "Pt2": -1.56, "Pt3": -1.84}, "mean_basin_volumes_Å3": {"Sc": 10.3, "Co": 19.9, "Pt": 25.9}}, "ground_state": {"method": "r²SCAN", "program": "our DFT code", "energy_above_hull_meV_per_atom": 2, "magnetic_order": "ferromagnetic"}, "run_times": {"this_property": ["Our DFT code, r²SCAN single point with Bader charges (12 atoms, 432 k-points, spin-polarised): 52 s on 16 vCPUs (AMD EPYC)."]}}